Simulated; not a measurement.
{"formula": "Sr2CrSnO6", "space_group": "C2/m", "property": "dielectric response", "method": {"name": "r²SCAN+U (U = 1 eV on Cr) finite displacements for the vibrations and the Born charges, by forces and Berry phases, and HSE06 perturbation theory for the electronic permittivity, at 0 K, in its magnetic order", "program": "dft", "known_error": "In our tests of this method on magnetic insulators in which HSE06 gave a value, most of them with a U, the electronic permittivity was typically 5% from the measured one (12 crystals, whose mean errors reached 10%), and the static one typically 7% (15, many measured at room temperature, whose mean errors reached 21%)."}, "notes": ["Perturbation theory here doesn't take r²SCAN with spin, so the electronic permittivity is HSE06's, on the same structure.", "The indices and the reflectance, at normal incidence, hold well below the gap and above the vibrations, and the polarisability is by Clausius and Mossotti's relation. A single permittivity is a mean over directions, and the single index and the reflectance follow from the mean electronic permittivity. The principal indices are listed lowest first, and the birefringence is their spread.", "Tensors have x along a and y in the plane of a and b, and a Born tensor is that of the atom at its site's listed position, with a row for each direction of the field. An element's sites are numbered in the structure's order.", "The listed frequencies are harmonic, at Γ and transverse, with each degenerate set given once. Stability away from Γ wasn't calculated.", "The values leave out spin–orbit coupling.", "The remaining notes are on the crystal's structure and ground state.", "r²SCAN+U can choose the wrong magnetic order, or give one to a crystal that really has none.", "With a U, an order of the d orbitals can distort a crystal far more than it really does."], "caution": "Some of these results are doubtful; see the notes after them.", "structure": {"cell": {"a": 9.666, "b": 5.528, "c": 5.58, "beta": 124.83}, "sites": [["Sr", "4i", 0.2509, 0, 0.7535], ["Cr", "2a", 0, 0, 0], ["Sn", "2d", 0, 0.5, 0.5], ["O", "4i", 0.2466, 0, 0.298], ["O", "8j", 0.0268, 0.241, 0.7879]], "relaxed_in": "r²SCAN+U (U = 1 eV on Cr)", "starting_structure": "a calculated one from the Alexandria database"}, "values": {"static_permittivity": 24.9, "electronic_permittivity": 4.75, "ionic_permittivity": 20.2, "refractive_index": 2.18, "principal_refractive_indices": [2.093, 2.222, 2.223], "birefringence": 0.13, "reflectance_below_the_gap": 0.138, "electronic_polarisability_Å3_per_formula_unit": 16.2, "static_permittivity_tensor": [[22.0, 0, -5.1], [0, 31.9, 0], [-5.1, 0, 20.9]], "electronic_permittivity_tensor": [[4.62, 0, -0.28], [0, 4.94, 0], [-0.28, 0, 4.7]], "born_charges_e": [{"site": "Sr", "mean": 2.52, "tensor": [[2.52, 0, -0.06], [0, 2.53, 0], [-0.11, 0, 2.52]]}, {"site": "Cr", "mean": 5.48, "tensor": [[5.19, 0, -0.51], [0, 6.13, 0], [-1.28, 0, 5.11]]}, {"site": "Sn", "mean": 5.4, "tensor": [[5.08, 0, -0.89], [0, 5.64, 0], [0.07, 0, 5.46]]}, {"site": "O1", "mean": -2.43, "tensor": [[-2.94, 0, -0.92], [0, -1.72, 0], [-0.98, 0, -2.64]]}, {"site": "O2", "mean": -2.76, "tensor": [[-2.36, -0.76, 0.84], [-0.87, -3.35, 1.01], [0.85, 0.96, -2.58]]}], "infrared_active_frequencies_cm-1": [143, 154, 167, 225, 242, 242, 279, 280, 316, 360, 370, 378, 582, 601, 608], "permittivity_that_each_adds": [2.53, 1.68, 0.87, 3.82, 4.63, 1.04, 0.5, 1.43, 0.25, 0.37, 0.61, 0.64, 0.72, 0.51, 0.57], "other_optical_frequencies_cm-1": [55, 65, 140, 142, 148, 186, 379, 409, 430, 486, 555, 791], "highest_polar_longitudinal_frequency_cm-1": 784}, "ground_state": {"method": "r²SCAN+U", "program": "dft", "energy_above_hull_meV_per_atom": 51, "magnetic_order": "ferromagnetic"}, "notes_on_the_results": {"notes": ["Of the 20.2 that the ions add to the mean permittivity, 4.63 comes from the vibration at 242 cm⁻¹ (kinetic energy 70% O and 24% Sn), 3.82 from that at 225 cm⁻¹ (84% O and 14% Sn) and 2.53 from that at 143 cm⁻¹ (59% Sr, 22% O and 14% Sn). The polar vibrations' mean frequency, weighted by what each adds and taken over inverse squares, is 214 cm⁻¹.", "The lowest optical vibration's kinetic energy is 100% O, and the highest one's 100% O.", "Where the gap without exact exchange is narrow or closed, as it is here, HSE06's electronic permittivity can be far off.", "The structure's symmetry forbids piezoelectricity.", "For comparison, the crystal was relaxed again and calculated wholly in PBEsol, with a U of 2.8 eV on Cr. Its volume there is 0.8% smaller, and its space group is P-1. Its gap on the k-mesh is then 0.45 eV. That gives a mean electronic permittivity of 7.03 and a static one of 27.1, with the lowest vibration at 57 cm⁻¹. That relaxation, and any run in PBEsol with phonons or Berry phases, count in this record's times, but not in its values.", "The remaining notes are on the crystal's structure and ground state.", "The crystal's relaxation began in space group Fm-3m with 10 atoms in the primitive cell, and didn't keep that symmetry.", "In our tests on oxides of tetravalent or pentavalent Cr, so narrow a gap in r²SCAN with a U was typically a quarter of HSE06's. So it may be several times too narrow, though the only one that we could set against measurement was too wide."]}, "run_times": {"this_property": ["r²SCAN+U finite-difference Γ-point phonons with their ground state (10 atoms, 300 k-points, spin-polarised): 6.3 min on 16 vCPUs (Intel Xeon).", "r²SCAN+U single point with Berry-phase polarisation, 19 runs (10 atoms, 7×7×7 k-mesh, spin-polarised): 9 to 80 s each on 16 vCPUs, summing to 13 min.", "HSE06 single point (10 atoms, 4×4×4 k-mesh, spin-polarised): 2.2 min on 16 vCPUs (Intel Xeon).", "HSE06 DFPT permittivity and Born charges with their ground state (10 atoms, 4×4×4 k-mesh, further k-points of its own for the field's response, spin-polarised): 17 min on 16 vCPUs (Intel Xeon).", "PBEsol+U single point, 14 runs (20 atoms, spin-polarised): from 14 s (24 k-points, light settings) to 41 s (32 k-points) on 4 vCPUs (AMD EPYC), summing to 5.3 min.", "PBEsol+U single point, 2 runs (spin-polarised): 17 s (10 atoms, 7×7×7 k-mesh) and 34 s (20 atoms, 192 k-points) on 16 vCPUs (AMD EPYC).", "PBEsol+U search for the lowest filling of the orbitals, 3 runs (20 atoms, spin-polarised, light settings): from 14 s (12 k-points) to 2.9 min (15 k-points) on 4 vCPUs (AMD EPYC), summing to 6.0 min.", "PBEsol+U relaxation, 4 runs (20 atoms, spin-polarised): from 22 s (96 k-points, 2 steps) to 69 s (96 k-points, 8 steps) on 16 vCPUs (AMD EPYC), summing to 2.7 min.", "PBEsol+U single point with band energies, 2 runs (10 atoms, 7×7×7 k-mesh, spin-polarised): 20 s (bands at 37 k-points) and 23 s (bands at 507 k-points) on 16 vCPUs (AMD EPYC).", "PBEsol+U DFPT Γ-point phonons, permittivity and Born charges with their ground state (10 atoms, 7×7×7 k-mesh, further k-points of its own for the field's response, spin-polarised): 6.4 min on 16 vCPUs (Intel Xeon).", "Together these used 14 vCPU-hours."]}}